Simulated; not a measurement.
{"formula": "WMo3", "space_group": "R-3m", "property": "electron–phonon coupling and superconductivity", "method": {"name": "Harmonic phonons and their coupling to the electrons by linear response in r²SCAN, without spin–orbit coupling, and then the isotropic Eliashberg equations, with an assumed μ* of 0.13, the conventional value (arXiv:cond-mat/9604124), which we take at the phonons' root mean square energy", "program": "dft", "known_error": "In our tests on 39 superconductors it gave 0.3 to 5.5 times the measured transition temperature, and typically 1.3 times, on 20 its λ was typically 1.5 times the value inferred from experiment, and a few metals that hardly superconduct, or don't, got transitions of up to 12 K."}, "notes": ["The mesh of phonons stands for a supercell 11 Å wide. The electrons' smearing of 0.4 eV, with which the phonons were calculated, can hide a weak charge-density wave. For the sums over the Fermi surface, the phonons and their coupling were interpolated onto a much denser mesh.", "Spin–orbit coupling is left out, which may matter with W.", "A transition temperature of zero means that none was found down to 0.1 K.", "Our own script gets the gap at 0 K, which is Δ and not 2Δ, from the isotropic transition by Mitrović's fit, the coherence length from that gap, and the penetration depth from λ and the plasma energy, as means over directions for a crystal without defects."], "caution": "Some of these results are doubtful; see the notes after them.", "values": {"electron_phonon_coupling_lambda": 0.37, "lambda_by_the_element_that_moves": {"W": 0.09, "Mo": 0.28}, "three_lowest_branches_share_of_lambda_percent": 23, "most_strongly_coupled_share_of_the_zone_that_gives_half_of_lambda_percent": 36, "superconducting_temperature_K": 0.23, "superconducting_temperature_at_other_mu_star_K": {"0.10": 0.65, "0.16": 0}, "superconducting_temperature_anisotropic_K": 0.36, "superconducting_temperature_by_mcmillans_formula_K": 0.26, "superconducting_temperature_by_allen_and_dynes_formula_K": 0.26, "superconducting_gap_meV": 0.036, "london_penetration_depth_nm": 28, "coherence_length_nm": 3800, "sommerfeld_coefficient_with_phonon_enhancement_mJ_per_K2_per_mol_of_formula_units": 6.5, "states_of_both_spins_at_fermi_level_per_eV_per_atom": 0.5, "plasma_energy_eV": 8.2, "root_mean_square_fermi_speed_1e6_m_per_s": 0.9, "coupling_weighted_logarithmic_mean_phonon_energy_meV": 22, "coupling_weighted_root_mean_square_phonon_energy_meV": 24, "lambda_times_mean_square_phonon_energy_meV2": 210, "phonon_energy_below_which_half_of_lambda_lies_meV": 23, "highest_phonon_energy_meV": 34}, "structure": {"cell": {"a": 8.925, "c": 2.734}, "sites": [["W", "3a", 0, 0, 0], ["Mo", "9e", 0.5, 0, 0]], "relaxed_in": "r²SCAN", "starting_structure": "a calculated one from the Alexandria database"}, "ground_state": {"method": "r²SCAN", "program": "dft", "energy_above_hull_meV_per_atom": 4, "magnetic_order": "none"}, "notes_on_the_results": {"notes": ["The anisotropic transition temperature is from equations that let the gap vary over the Fermi surface, and follow the density of states away from the Fermi level. At a quarter of that temperature, the middle 90% of the states at the Fermi level have gaps of 0.020 to 0.066 meV, a spread of 96% of their mean. With a transition under 1 K, that spread is unsure, and isn't among the values.", "With an eighth of the points on the mesh for the Fermi surface, λ comes out within 1%, and the transition within 0.1 K. The full mesh's density of states is within 3% of the converged one. The phonons' own mesh wasn't refined. At q = (0, 1, 0.5) and q = (0.5, 0, 0.5) in the reciprocal axes of the cell that is given, where a distortion would double the primitive cell, the phonons are merely interpolated, so an instability there could be missed."]}, "run_times": {"this_property": ["r²SCAN single point (4 atoms, 160 k-points): 6 s on 4 vCPUs (Intel Xeon).", "r²SCAN relaxation (4 atoms, 686 k-points, 4 steps): 11 s on 4 vCPUs (Intel Xeon).", "r²SCAN relaxation (4 atoms, 3,456 k-points, 4 steps): 6 s on 16 vCPUs (AMD EPYC).", "r²SCAN DFPT electron–phonon coupling with its ground state, Boltzmann resistivity and Eliashberg equations (4 atoms, 540 k-points, 20-point q-mesh, 10,240-point fine k- and q-mesh): 15 min on 16 vCPUs (AMD EPYC).", "Together these used 4.1 vCPU-hours."]}}